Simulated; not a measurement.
{"formula": "Sr2(CN2)ICl", "space_group": "Cm", "property": "orbital make-up of the electronic states", "method": {"name": "r²SCAN, with Löwdin's projections of the states", "program": "our DFT code", "known_error": "In our tests on 61 crystals, our DFT code and VASP agreed within 0.05 eV on a centre and 1 point on a share nine times in ten, but another choice of orbitals often changes a share by 10 to 60% of itself, and typically moves a centre by 0.1 eV, or by 0.3 for an early metal's d and 0.7 for a metal's p."}, "notes": ["Our DFT code projects the states on free atoms' orbitals, made orthogonal by Löwdin's method, and our own script averages over energy, so counts and shares are approximate.", "A shell's centre is the mean energy of the middle 80% of its filled states, over all its element's atoms, and its marks are the means around their 10% and 90% points. Its count includes its share of the bonds, so a formally empty shell has one too.", "What a shell has below the lowest energy that is counted, as in the 2s bands of N, O and F, is left out, so its count can be short.", "Energies are from the valence-band top, and states are counted down to −12 eV. A shell may have gaps between its marks, so its centre is a mean and needn't be a level. Weight in a distant band can pull a mark far out, and the centre too.", "The shares of the highest filled and the lowest empty state are means over any states that are degenerate with them. Those within 0.3 eV can differ, since a flatter band nearby can outweigh that state.", "The empty d shell of Sr is projected on for the shares, and not for the counts.", "The d shell of Sr is wide enough to take in part of the neighbours' states, so its weight in the filled states can be too high.", "These states are calculated without spin–orbit coupling, which would split I 5p.", "The remaining notes are on the crystal's structure and ground state.", "The gap in r²SCAN is typically 20 to 30% too narrow, by our tests."], "caution": "Some of these results are doubtful; see the notes after them.", "structure": {"cell": {"a": 9.608, "b": 4.33, "c": 8.519, "beta": 96.26}, "sites": [["Sr", "2a", 0, 0, 0], ["Sr", "2a", 0.3714, 0, 0.6154], ["C", "2a", 0.683, 0, 0.8189], ["N", "2a", 0.5655, 0, 0.8638], ["N", "2a", 0.8002, 0, 0.7742], ["I", "2a", 0.3195, 0, 0.1997], ["Cl", "2a", 0.0616, 0, 0.5308]], "relaxed_in": "r²SCAN", "starting_structure": "a calculated one from the Open Quantum Materials Database"}, "values": {"filled_shells": {"C 2p": {"electrons_per_atom": 1.9, "centre_eV": -4.26, "lower_mark_eV": -4.4, "upper_mark_eV": -3.9}, "N 2p": {"electrons_per_atom": 4.1, "centre_eV": -2.44, "lower_mark_eV": -4.9, "upper_mark_eV": -0.2}, "I 5p": {"electrons_per_atom": 5.7, "centre_eV": -1.23, "lower_mark_eV": -2.0, "upper_mark_eV": -0.6}, "Cl 3p": {"electrons_per_atom": 5.8, "centre_eV": -1.86, "lower_mark_eV": -2.3, "upper_mark_eV": -1.1}}, "shares_within_0.3_eV_of_the_valence_band_top_percent": {"N 2p": 81, "I 5p": 8, "Sr 4d": 5, "Cl 3p": 2, "the rest": 3}, "shares_within_0.3_eV_of_the_conduction_band_bottom_percent": {"Sr 4d": 19, "I 5p": 1, "N 2p": 1, "C 2p": 1, "Cl 3p": 1, "the rest": 77}, "shares_of_the_highest_filled_state_percent": {"N 2p": 78, "Cl 3p": 9, "I 5p": 8, "Sr 4d": 3, "the rest": 2}, "shares_of_the_lowest_empty_state_percent": {"Sr 4d": 11, "N 2p": 1, "I 5p": 1, "the rest": 88}}, "ground_state": {"method": "r²SCAN", "program": "our DFT code", "energy_above_hull_meV_per_atom": 15, "magnetic_order": "none"}, "notes_on_the_results": {"notes": ["The rest of the states lies in shells that aren't named, such as most elements' outer s, or in no orbital, as between the atoms. At the conduction-band bottom it is so large that the named shells are a poor description. Most metals' empty p shells aren't projected on, so their neighbours' counts and shares take in part of that weight."]}, "run_times": {"this_property": ["Our DFT code, r²SCAN single point with density of states, 2 runs (7 atoms, 147 k-points, 1,372-point k-mesh for the density of states): 43 to 67 s each on 16 vCPUs (Intel Xeon).", "Of these, the runs added for the analysis of the shells (methods run: r²SCAN) used 11 vCPU-minutes.", "Of these, the runs added for the analysis of the band edges (methods run: r²SCAN) used 18 vCPU-minutes.", "A calculation may also rest on runs that weren't added for it."]}}